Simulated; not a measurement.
{"formula": "MoSeS", "space_group": "P-3m1", "property": "orbital make-up of the electronic states", "method": {"name": "r²SCAN+rVV10, with Löwdin's projections of the states", "program": "our DFT code", "known_error": "In our tests on 61 crystals, our DFT code and VASP agreed within 0.05 eV on a centre and 1 point on a share nine times in ten, but another choice of orbitals often changes a share by 10 to 60% of itself, and typically moves a centre by 0.1 eV, or by 0.3 for an early metal's d and 0.7 for a metal's p."}, "notes": ["Our DFT code projects the states on free atoms' orbitals, made orthogonal by Löwdin's method, and our own script averages over energy, so counts and shares are approximate.", "A shell's centre is the mean energy of the middle 80% of its filled states, over all its element's atoms, and its marks are the means around their 10% and 90% points. Its count includes its share of the bonds, so a formally empty shell has one too.", "Energies are from the valence-band top, and states are counted down to −17 eV. A shell may have gaps between its marks, so its centre is a mean and needn't be a level. Weight in a distant band can pull a mark far out, and the centre too.", "The shares of the highest filled and the lowest empty state are means over any states that are degenerate with them. Those within 0.3 eV can differ, since a flatter band nearby can outweigh that state.", "The rest of the states lies in shells that aren't named, such as most elements' outer s, or in no orbital, as between the atoms. Most metals' empty p shells aren't projected on, so their neighbours' counts and shares take in part of that weight.", "These states are calculated without spin–orbit coupling, which would split Se 4p."], "caution": "The crystal's structure or ground state is in some doubt; see the notes after the results.", "values": {"filled_shells": {"Mo 4d": {"electrons_per_atom": 5.2, "centre_eV": -3.45, "lower_mark_eV": null, "upper_mark_eV": -1.1}, "Se 4p": {"electrons_per_atom": 4.2, "centre_eV": -3.85, "lower_mark_eV": -6.2, "upper_mark_eV": -1.8}, "S 3p": {"electrons_per_atom": 4.3, "centre_eV": -3.87, "lower_mark_eV": -6.0, "upper_mark_eV": -1.6}}, "shares_within_0.3_eV_of_the_valence_band_top_percent": {"Mo 4d": 52, "S 3p": 41, "Se 4p": 1, "the rest": 5}, "shares_within_0.3_eV_of_the_conduction_band_bottom_percent": {"Mo 4d": 64, "Se 4p": 19, "S 3p": 10, "the rest": 7}, "shares_of_the_highest_filled_state_percent": {"Mo 4d": 55, "S 3p": 36, "Se 4p": 3, "the rest": 6}, "shares_of_the_lowest_empty_state_percent": {"Mo 4d": 57, "Se 4p": 23, "S 3p": 12, "the rest": 8}}, "structure": {"cell": {"a": 3.238, "c": 12.775}, "sites": [["Mo", "2d", "1/3", "2/3", 0.2401], ["Se", "2d", "1/3", "2/3", 0.6276], ["S", "2d", "1/3", "2/3", 0.8791]], "relaxed_in": "r²SCAN+rVV10", "starting_structure": "a calculated one from the Open Quantum Materials Database"}, "ground_state": {"method": "r²SCAN+rVV10", "program": "our DFT code", "energy_above_hull_meV_per_atom": 10, "magnetic_order": "none"}, "notes_on_the_results": {"notes": ["Part of Mo 4d lies far down, among the s bands, which pull its lower mark down to −8.3 eV, so that isn't given as a value.", "The remaining notes are on the crystal's structure and ground state.", "At its size, the gap in r²SCAN+rVV10 is typically 20 to 40% too narrow, by our tests, and can be under half the real one."]}, "run_times": {"this_property": ["Our DFT code, r²SCAN+rVV10 single point with density of states (6 atoms, 300 k-points, 2,000-point k-mesh for the density of states): 6 s on 16 vCPUs (AMD EPYC)."]}}